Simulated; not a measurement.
{"formula": "C16H13ClO3", "space_group": "P-1", "property": "refractive index and optical absorption", "method": {"name": "r²SCAN+rVV10 by independent particles, moved to HSE06's gap, without excitons, local fields, phonons or spin–orbit coupling", "program": "dft", "known_error": "In our tests on three crystals of molecules or rare-gas atoms the refractive index was 6 to 9% too high, partly because their relaxed cells are denser than the measured ones."}, "notes": ["Local fields, which are strong in a molecule or a molecular ion, would lower the index most along its bonds, and can halve the birefringence, though they hardly changed a carbonate's.", "The onsets rest on HSE06's gap, which is too narrow in such crystals, and leave out excitons, which lower a real edge and so take back much of that error, or reverse it. In our two tests, that gap lay 0.3 and 0.4 eV above the measured edge of absorption.", "Coordinates of k are in the reciprocal axes of the conventional cell.", "The remaining notes are on the crystal's structure and ground state.", "In a crystal of molecules, the gap in r²SCAN+rVV10 was typically 35 to 45% narrower than by G₀W₀ in our tests."], "values": {"refractive_index_at_long_wavelengths": 1.79, "electronic_permittivity": 3.2, "refractive_index_at_589_nm": 1.85, "refractive_index_at_589_nm_by_polarisation": {"at 39° from a": 1.64, "at 26° from b": 1.89, "at 56° from a": 2.0}, "birefringence_at_long_wavelengths": 0.316, "birefringence_at_589_nm": 0.352, "abbe_number": 15, "onset_of_direct_absorption_at_1_per_μm_eV": 3.4, "onset_above_band_gap_eV": 0.1, "onset_of_direct_absorption_at_10_per_μm_eV": 3.44, "direct_absorption_at_589_nm_per_μm": 0, "efficiency_of_an_ideal_solar_cell_0.5_μm_thick_by_direct_absorption_percent": 1.4}, "structure": {"cell": {"a": 4.834, "b": 11.798, "c": 11.91, "alpha": 108.39, "beta": 95.71, "gamma": 91.3}, "sites": [["C", "2i", 0.0054, 0.4226, 0.3207], ["C", "2i", 0.0033, 0.7026, 0.7092], ["C", "2i", 0.0408, 0.9082, 0.1023], ["C", "2i", 0.0469, 0.9164, 0.3387], ["C", "2i", 0.1385, 0.1626, 0.7493], ["C", "2i", 0.1443, 0.1669, 0.8678], ["C", "2i", 0.1903, 0.5246, 0.7365], ["C", "2i", 0.2006, 0.7737, 0.7958], ["C", "2i", 0.2055, 0.3723, 0.0159], ["C", "2i", 0.2236, 0.9929, 0.307], ["C", "2i", 0.2247, 0.9891, 0.1894], ["C", "2i", 0.2396, 0.6084, 0.4336], ["C", "2i", 0.34, 0.2555, 0.9612], ["C", "2i", 0.3901, 0.5964, 0.8261], ["C", "2i", 0.392, 0.7214, 0.8572], ["C", "2i", 0.3981, 0.4586, 0.1143], ["H", "2i", 0.0393, 0.9044, 0.0102], ["H", "2i", 0.019, 0.3543, 0.0544], ["H", "2i", 0.0502, 0.9199, 0.4307], ["H", "2i", 0.0506, 0.6496, 0.4671], ["H", "2i", 0.1522, 0.2573, 0.336], ["H", "2i", 0.1367, 0.4129, 0.9482], ["H", "2i", 0.1941, 0.4286, 0.7164], ["H", "2i", 0.2019, 0.8702, 0.8196], ["H", "2i", 0.2836, 0.2206, 0.7255], ["H", "2i", 0.2829, 0.6323, 0.3552], ["H", "2i", 0.3626, 0.0494, 0.1658], ["H", "2i", 0.4133, 0.6378, 0.5034], ["H", "2i", 0.5261, 0.2735, 0.9226], ["O", "2i", 0.2122, 0.4819, 0.4058], ["O", "2i", 0.3728, 0.5669, 0.1445], ["O", "2i", 0.4296, 0.204, 0.0532], ["Cl", "2i", 0.4423, 0.0991, 0.4173]], "relaxed_in": "r²SCAN+rVV10", "starting_structure": "a measured one from the Crystallography Open Database"}, "ground_state": {"method": "r²SCAN+rVV10", "program": "dft", "energy_above_hull_meV_per_atom": 232, "magnetic_order": "none"}, "notes_on_the_results": {"notes": ["Every transition is moved up by 0.83 eV, which makes the least direct gap 3.40 eV, as in HSE06. The band gap in HSE06 is 3.30 eV, and without phonons nothing is absorbed between the two.", "The transition across r²SCAN+rVV10's least direct gap, at the zone-boundary point k = (0.5, 0, −0.5), is forbidden or nearly so: its Kane energy 2|p|²/m is under 0.01 eV. The first transition at that point whose mean Kane energy is 1 eV or more lies 1.51 eV higher. But absorption is strong just above that gap, so the transition across the least direct gap doesn't describe the edge.", "The polarisations' onsets lie close together: their spread, from where one reaches 1 per μm to where all do, is 0.07 eV.", "Up to 10 eV, the mean ε₂, smoothed by 0.1 eV, has peaks of 2.3 at 3.5 eV, 3.4 at 5.6 eV and 4.5 at 6.2 eV.", "The remaining notes are on the crystal's structure and ground state.", "Its volume ends 8% smaller than in the measured structure from which it began. The calculation leaves out thermal and zero-point expansion."]}, "run_times": {"this_property": ["HSE06 single point with band energies (66 atoms, 20 k-points, bands at 7 k-points): 58 s on 32 vCPUs (Intel Xeon).", "r²SCAN+rVV10 single point with independent-particle optics (66 atoms, 36 k-points, 18-point k-mesh for the optics, 259 bands, k·p interpolation between the k-points): 47 s on 16 vCPUs (AMD EPYC).", "r²SCAN+rVV10 single point with independent-particle optics (66 atoms, 36 k-points, 1 k-point for the optics, 92 empty bands): 31 s on 16 vCPUs (AMD EPYC).", "Together these used 52 vCPU-minutes."]}}